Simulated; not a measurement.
{"formula": "Cs2RbMn2Cl7", "space_group": "I4/mmm", "property": "refractive index and optical absorption", "method": {"name": "r²SCAN+U+rVV10 by independent particles, moved to HSE06's gap, without excitons, local fields, phonons or spin–orbit coupling", "program": "dft", "known_error": "We have no test on magnets, and in our tests on 54 other crystals with direct gaps over 1.2 eV, it missed the refractive index measured below the gap by 3% on average."}, "notes": ["In a magnet one shift for all transitions is crude, and those within an ion's own shell, which colour many such crystals, are missing.", "The onsets share the error of HSE06's gap. We have no test on such salts of divalent manganese, and in our tests on ten ionic halides without moments, to which it gave 4 to 6 eV, HSE06 was 1.1 to 2.6 eV narrower than the measured band gap.", "The remaining notes are on the crystal's structure and ground state.", "In our tests on five chlorides and bromides, the gap in r²SCAN with a U was up to 1.5 eV too narrow.", "r²SCAN+U+rVV10 can choose the wrong magnetic order, or give one to a crystal that really has none."], "structure": {"cell": {"a": 5.076, "c": 26.774}, "sites": [["Cs", "4e", 0, 0, 0.182], ["Rb", "2a", 0, 0, 0], ["Mn", "4e", 0, 0, 0.4049], ["Cl", "2b", 0, 0, 0.5], ["Cl", "4e", 0, 0, 0.3113], ["Cl", "8g", 0, 0.5, 0.0912]], "relaxed_in": "r²SCAN+U+rVV10 (U = 1.7 eV on Mn)", "starting_structure": "a calculated one from the Alexandria database"}, "values": {"refractive_index_at_long_wavelengths": 1.72, "electronic_permittivity": 2.97, "refractive_index_at_589_nm": 1.75, "birefringence_at_long_wavelengths": 0.001, "birefringence_at_589_nm": 0.002, "abbe_number": 41, "onset_of_direct_absorption_at_1_per_μm_eV": 5.62, "onset_above_band_gap_eV": 0.16, "onset_of_direct_absorption_at_10_per_μm_eV": 5.75, "direct_absorption_at_589_nm_per_μm": 0, "efficiency_of_an_ideal_solar_cell_0.5_μm_thick_by_direct_absorption_percent": 0.0}, "ground_state": {"method": "r²SCAN+U+rVV10", "program": "dft", "energy_above_hull_meV_per_atom": 6, "magnetic_order": "antiferromagnetic"}, "notes_on_the_results": {"notes": ["Every transition is moved up by 0.76 eV, which makes the least direct gap 5.59 eV, as in HSE06. The band gap in HSE06 is 5.46 eV, and without phonons nothing is absorbed between the two.", "The transition across r²SCAN+U+rVV10's least direct gap is weak: its Kane energy 2|p|²/m is 0.02 eV, as a mean over polarisations (0.00 across c and 0.07 along c). Several states lie at each end, and the Kane energy is summed over those at one end. The first transition at that point whose mean Kane energy is 1 eV or more lies 0.94 eV higher.", "The polarisations' onsets lie close together: their spread, from where one reaches 1 per μm to where all do, is 0.04 eV.", "Up to 13 eV, the mean ε₂, smoothed by 0.1 eV, has peaks of 0.75 at 5.8 eV, 2.9 at 6.9 eV and 3.6 at 9.9 eV."]}, "run_times": {"this_property": ["HSE06 single point with band energies (24 atoms, 15 k-points, bands at 10 k-points, spin-polarised): 74 s on 32 vCPUs (Intel Xeon).", "r²SCAN+U+rVV10 single point with independent-particle optics (24 atoms, 64 k-points, 32-point k-mesh for the optics, 248 bands, k·p interpolation between the k-points, spin-polarised): 3.1 min on 16 vCPUs (Intel Xeon).", "r²SCAN+U+rVV10 single point with independent-particle optics (24 atoms, 64 k-points, 1 k-point for the optics, 87 empty bands, spin-polarised): 71 s on 16 vCPUs (Intel Xeon).", "Together these used 1.8 vCPU-hours."]}}